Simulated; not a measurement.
{"formula": "BaVSi2O7", "space_group": "I4/m", "property": "magnetic ordering temperature, exchange couplings and magnons", "method": {"name": "r²SCAN+U (U = 1 eV on V) fit to collinear orders' energies, with a classical Monte Carlo", "program": "The DFT code and UppASD 6.0.2", "known_error": "On oxides and fluorides with a U it was mostly too low, and came within a quarter of the measured ordering temperature for 7 of 9 in our first test but only 1 of 11 in a second, where it gave 0.1 to 2 times the measured one, and it was far too high for a ferromagnetic iodide."}, "notes": ["The couplings are from the energies of collinear orders, with the relaxed crystal held. 10 runs were made, in cells of up to 44 atoms. The k-meshes have 16 to 32 points.", "The Curie–Weiss temperature is much rougher than an ordering temperature, and can have the wrong sign where couplings compete.", "A coupling's neighbours are the number of such pairs that an atom of its first site has, on average.", "With the same couplings, quantum spins S would have mean-field and Curie–Weiss temperatures (S + 1)/S times as large as these classical ones.", "With a U the couplings and magnons may still be too strong. Classical spins order too low, which can hide that in the temperature.", "The remaining notes are on the crystal's structure and ground state.", "A real form can lie above another if it is made at high pressure or temperature. DFT can also misrank two forms, as r²SCAN puts rutile above anatase, and hcp Co above bcc.", "r²SCAN+U can choose the wrong magnetic order, or give one to a crystal that really has none.", "A U can give moments to a compound with one d electron that really has none, as it does the metal SrVO₃, and VO₂, whose ions really pair."], "caution": "Some of these results are doubtful; see the notes after them.", "structure": {"cell": {"a": 7.063, "c": 11.456}, "sites": [["Ba", "4d", 0, 0.5, 0.25], ["V", "4e", 0, 0, 0.1602], ["Si", "8h", 0.2586, 0.2917, 0], ["O", "4e", 0, 0, 0.3002], ["O", "8h", 0.2288, 0.5202, 0], ["O", "16i", 0.1624, 0.2139, 0.1183]], "relaxed_in": "r²SCAN+U (U = 1 eV on V)", "starting_structure": "a calculated one from the Materials Project"}, "values": {"neel_temperature_K": null, "mean_field_temperature_K": null, "curie_weiss_temperature_K": -5.9, "model_keeps_the_order": true, "magnon_bandwidth_meV": null, "mean_spins_with_what_they_induce_μB": {"V": 1.0}, "chief_couplings": [{"pair": "V–V", "distance_Å": 3.67, "neighbours": 1, "spins": "opposed", "J_meV": -1.53}]}, "measured": ["Measurements find no magnetic order, down to 2 K, from the magnetic susceptibility, on a powder (with the V⁴⁺ spins paired into singlets; Vasiliev et al., Physical Review B, 2013).", "Measured: Curie-Weiss temperature -9.2 K (tetragonal, high-temperature fit with temperature-independent term, measured at 0.1 T, magnetic susceptibility)."], "ground_state": {"method": "r²SCAN+U", "program": "dft", "energy_above_hull_meV_per_atom": 10, "magnetic_order": "antiferromagnetic"}, "notes_on_the_results": {"notes": ["They are fitted to E = −Σ J e·e over pairs of unit vectors, so a positive J favours parallel spins. There are 3 couplings, out to 7.1 Å, which take in those of longer bonds. Of the couplings, 2 are too small to tell from none, and taken as none. The fit misses the energies by 0.03 meV per spin, where those energies span 1.6 meV per spin. So large a misfit could hide weak couplings that matter, so the results are rough.", "All of one atom's couplings add up to: V +1.53 meV. In such a sum each counts as positive where it favours this order. In the model, parallel spins lie 1.5 meV per spin above this order, with the structure held.", "In the model this order is stable against every small turn, so no spiral, canting or other order lies lower.", "In a classical Monte Carlo (UppASD) it is disordered even at a twenty-fifth of the 5.9 K of mean field, so no ordering temperature or magnons are given. Its couplings of over a twentieth of the strongest join the spins only into small groups.", "The remaining notes are on the crystal's structure and ground state.", "The crystal lies 10 meV per atom above another structure of this formula, one from the Materials Project in space group Cmcm."]}, "run_times": {"this_property": ["r²SCAN+U single point, 2 runs (22 atoms, 32 k-points, spin-polarised): 15 to 25 s each on 4 vCPUs (AMD EPYC).", "r²SCAN+U single point, 8 runs (44 atoms, spin-polarised): from 11 s (16 k-points) to 82 s (24 k-points) on 16 vCPUs, summing to 4.3 min.", "UppASD, classical Heisenberg Monte Carlo temperature scan with the model's ground state and spin waves (2 spins and 1 coupling per cell, supercells of some thousands of spins): 6 s on 16 vCPUs (AMD EPYC).", "Together these used 74 vCPU-minutes."]}}